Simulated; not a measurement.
{"formula": "Gd3CoGe2", "space_group": "Pnma", "property": "band gap", "method": {"name": "HSE06, without phonons or spin–orbit coupling", "program": "dft", "known_error": "In our tests HSE06 closed several narrow gaps, of up to 0.3 eV, and an optical one of 0.75 eV. A zero can also be false where the real crystal has a lower symmetry."}, "notes": ["The remaining notes are on the crystal's structure and ground state.", "r²SCAN puts the magnetic metals Cr, Fe and Co too low in energy beside many of their compounds, so one that has been made can seem unstable, most of all where that element is among its competing phases.", "r²SCAN can give a metal moments that are too large, or that the real one lacks, and can choose the wrong order."], "structure": {"cell": {"a": 11.653, "b": 4.217, "c": 11.195}, "sites": [["Gd", "4c", 0.0525, 0.25, 0.13], ["Gd", "4c", 0.2222, 0.25, 0.8009], ["Gd", "4c", 0.3782, 0.25, 0.0616], ["Co", "4c", 0.1294, 0.25, 0.3761], ["Ge", "4c", 0.307, 0.25, 0.4976], ["Ge", "4c", 0.4807, 0.25, 0.8174]], "relaxed_in": "r²SCAN", "starting_structure": "a calculated one from the Open Quantum Materials Database"}, "values": {"band_gap_eV": 0.0}, "ground_state": {"method": "r²SCAN", "program": "dft", "energy_above_hull_meV_per_atom": 9, "band_gap_eV": 0.0, "magnetic_order": "ferrimagnetic"}, "notes_on_the_results": {"notes": ["It isn't counted as a half-metal in HSE06: the minority spin has a gap of 0.17 eV, but the Fermi level lies at or beyond its upper edge."]}, "run_times": {"this_property": ["HSE06 single point with band energies, 2 runs (24 atoms, 32 k-points, bands at 5 k-points, spin-polarised): 3.7 to 4.4 min each on 32 vCPUs.", "PBEsol+U single point, 2 runs (24 atoms, 4 k-points, spin-polarised): 17 to 19 s each on 4 vCPUs (AMD EPYC).", "PBEsol+U search for the lowest filling of the orbitals (24 atoms, 4 k-points, spin-polarised, light settings): 35 s on 4 vCPUs (AMD EPYC).", "Together these used 4.4 vCPU-hours."]}}